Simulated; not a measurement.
{"formula": "NiCo2Ti3(PO4)6", "space_group": "R3", "property": "effective masses", "method": {"name": "r²SCAN+U without spin–orbit coupling or phonons, as the bare bands' conductivity masses, averaged over each edge's carriers at 300 K", "program": "The DFT code and BoltzTraP2 26.3.1"}, "notes": ["A carrier's mass is the harmonic mean over directions.", "The distance to the next band is the least at one k-point, among the states within 0.1 eV of the edge.", "The masses are averaged over magnetic domains.", "A density-of-states mass is that of one band with both spins which would hold as many carriers.", "The moments are held in their order, which a real crystal may have lost at 300 K. Another order, even of nearly the same energy, can halve or double a heavy mass.", "Values are capped at 50 mₑ. A heavier mass is only rough, and the interpolation's noise can make it far too light.", "These masses can depend strongly on the U, and with the same U two codes differed by a quarter in one of our tests. Real carriers in such a crystal may hop as small polarons, which are left out.", "Coordinates of k are in the reciprocal axes of the conventional cell.", "The remaining notes are on the crystal's structure and ground state.", "In our tests on oxides, the gap in r²SCAN with a U missed measured ones by 0.5 eV on average, and was about as often too wide as too narrow.", "r²SCAN+U can choose the wrong magnetic order, or give one to a crystal that really has none."], "caution": "Some of these results are doubtful; see the notes after them.", "values": {"electron_mass_mₑ": 24, "electron_masses_by_direction_mₑ": {"in the ab plane": 39, "along c": 14}, "electron_density_of_states_mass_mₑ": 10, "effective_density_of_conduction_states_at_300_K_per_cm3": 8.4e+20, "conduction_bottom_at": "Γ", "distance_to_the_next_conduction_band_of_its_spin_eV": 0.11, "distance_to_the_conduction_bottom_of_the_other_spin_eV": 0.0, "hole_mass_mₑ": "over 50", "hole_masses_by_direction_mₑ": {"in the ab plane": 49, "along c": "over 50"}, "hole_density_of_states_mass_mₑ": 16, "effective_density_of_valence_states_at_300_K_per_cm3": 1.5e+21, "valence_top_at": "near k = (0.27, 0.13, 1.13)", "distance_to_the_next_valence_band_of_its_spin_eV": 0.0, "distance_to_the_valence_top_of_the_other_spin_eV": 0.11}, "structure": {"cell": {"a": 8.552, "c": 20.526}, "sites": [["Ni", "3a", 0, 0, 0.0014], ["Co", "3a", 0, 0, 0.14], ["Co", "3a", 0, 0, 0.6407], ["Ti", "3a", 0, 0, 0.2847], ["Ti", "3a", 0, 0, 0.497], ["Ti", "3a", 0, 0, 0.7877], ["P", "9b", 0.0005, 0.2944, 0.8945], ["P", "9b", 0.0373, 0.665, 0.0585], ["O", "9b", -0.0018, 0.2022, 0.9558], ["O", "9b", 0.0069, 0.1767, 0.5629], ["O", "9b", 0.0244, 0.8256, 0.4508], ["O", "9b", 0.0241, 0.8327, 0.0699], ["O", "9b", 0.1467, 0.4755, 0.4996], ["O", "9b", 0.1438, 0.6694, 0.9974], ["O", "9b", 0.1712, 0.4834, 0.8844], ["O", "9b", 0.1709, 0.6857, 0.3841]], "relaxed_in": "r²SCAN+U (U = 2.4 eV on Ni, 2.3 eV on Co and 1.4 eV on Ti)", "starting_structure": "a calculated one from the Materials Project"}, "ground_state": {"method": "r²SCAN+U", "program": "dft", "energy_above_hull_meV_per_atom": 18, "magnetic_order": "ferrimagnetic", "kind_of_order_is_decided_in_this_method": false}, "notes_on_the_results": {"notes": ["Holes, whose edge lies at a point near k = (0.27, 0.13, 1.13): 48.7 mₑ in the ab plane and 55 along c, with a harmonic mean of 51. Their density-of-states mass, that of one band with both spins which would hold as many carriers as all their valleys do, is 15.6 mₑ. At the edge's own wavevector, the next band of its spin lies 0.04 eV lower. Among the states within 0.1 eV of the edge, that vertical distance falls to zero. The other spin's edge lies about 0.11 eV lower.", "The remaining notes are on the crystal's structure and ground state.", "The magnetic order is undecided, since the lowest states are too close to rank with confidence."], "on_the_method": {"known_error": "We have no test on magnets or on bands as narrow as its electrons' and holes', whose masses depend strongly on the functional and the U, and whose real carriers often hop as small polarons."}}, "run_times": {"this_property": ["r²SCAN+U single point with band energies, 7 runs (36 atoms, 144 k-points, spin-polarised): from 2.0 min (bands at 63 k-points) to 4.6 min (bands at 160 k-points) on 16 vCPUs (AMD EPYC), summing to 23 min.", "BoltzTraP2, band interpolation and Boltzmann transport (36 atoms, 24 bands, 205 irreducible k-points): 7 s on 4 vCPUs (AMD EPYC).", "Together these used 6.1 vCPU-hours."]}}